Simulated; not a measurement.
{"formula": "CaSi2O5", "space_group": "C2/c", "property": "relaxed structure and ground state", "method": {"name": "PBE0", "program": "dft", "in_general": "The crystal is relaxed with density functional theory in a plane-wave PAW code, using PBE0, a hybrid functional with a quarter of exact exchange, with spin. DFT starts from a learned potential's guess (PET-MAD or PET-OMat) where that lies near the starting structure, and from the starting structure too where the guess goes far. A few collinear magnetic orders are tried wherever a moment survives, and the relaxation keeps the starting symmetry unless such an order lowers it. All this is at 0 K, for perfectly ordered crystals, without zero-point energy, spin–orbit coupling, a Hubbard U or long-range dispersion forces. Here r²SCAN relaxes each crystal first and searches its magnetic orders. PBE0 then relaxes it again on a coarser k-mesh, and its energy is corrected to the usual mesh by the change that r²SCAN shows between the two. In HSE06, where we tested it, that leaves an error of about 2 meV per atom in an insulator, and up to 20 in a metal. Where both functionals give a crystal no moments and a gap of over 0.15 eV, and r²SCAN shows that the coarser mesh displaces its structure, that is corrected in the same way."}, "structure": {"cell": {"a": 6.366, "b": 8.381, "c": 6.572, "beta": 113.6}, "sites": [["Ca", "4e", 0, 0.328, 0.25], ["Si", "4a", 0, 0, 0], ["Si", "4e", 0, 0.6859, 0.25], ["O", "4e", 0, 0.0589, 0.25], ["O", "8f", 0.0947, 0.2004, 0.6034], ["O", "8f", 0.1981, 0.4335, 0.9112]], "relaxed_in": "PBE0", "starting_structure": "a guess that was made from an entry of the Crystallography Open Database, and that a learned potential may have relaxed", "before_relaxation": {"space_group": "C2/c", "cell": {"a": 6.407, "b": 8.484, "c": 6.623, "beta": 113.15}, "sites": [["Ca", "4e", 0, 0.3291, 0.25], ["Si", "4a", 0, 0, 0], ["Si", "4e", 0, 0.686, 0.25], ["O", "4e", 0, 0.0596, 0.25], ["O", "8f", 0.0958, 0.2003, 0.6029], ["O", "8f", 0.1967, 0.4331, 0.9132]]}}, "values": {"volume_Å3_per_atom": 10.04, "density_g_per_cm3": 3.64, "formation_energy_eV_per_atom": -2.984, "band_gap_eV": 7.7, "least_direct_gap_eV": 7.94, "magnetic_order": "none"}, "notes_on_the_results": {"notes": ["Relaxed CaSi₂O₅: space group C2/c, 16 atoms in the primitive cell, 10.04 Å³ per atom, 3.64 g/cm³", "Neighbours: Ca has 9 O (7 at 2.26 to 2.40 and 2 at 3.09 Å) and 1 Si at 3.00 Å [2 more O at 3.35 Å]. Si1 has 6 O (2 at 1.72, 2 at 1.82 and 2 at 1.86 Å) [SiO₆ octahedron]. Si2 has 4 O at 1.63 Å [SiO₄ tetrahedron, angles 104 to 112°]. O1 has 2 Si at 1.72 Å (147° apart) and 1 Ca at 2.26 Å. O2 has 2 Si at 1.63 and 1.82 Å (128° apart) and 2 Ca at 2.38 and 2.40 Å. O3 has 2 Si at 1.63 and 1.86 Å (146° apart) and 2 Ca at 2.37 and 3.09 Å. The shortest Si–Si distance is 3.10 Å and Ca–Ca 3.78 Å.", "Formation energy: −2.984 eV per atom, from fcc Ca (space group Fm-3m), Si (space group Fd-3m) and O₂ molecules.", "Magnetism: no moments.", "r²SCAN had relaxed the crystal to 10.04 Å³ per atom.", "Band gap (PBE0): 7.70 eV, indirect, from a point near k = (0.43, 0.04, −0.19) to Γ. The least direct gap is 7.94 eV, at Γ. On this structure r²SCAN's gap is 5.83 eV, and its least direct gap is 6.05 eV. Here k is in the reciprocal axes of the conventional cell."]}, "run_times": {"this_calculation": ["The learned potential PET-MAD, first guess at the structure, which DFT may not use (16 atoms): 13 s on 4 vCPUs (AMD EPYC).", "r²SCAN single point, 2 runs (16 atoms): 7 s (3×3×3 k-mesh) and 9 s (63 k-points, spin-polarised) on 4 vCPUs (AMD EPYC).", "r²SCAN single point, 2 runs (16 atoms, 294 k-points): 7 to 15 s each on 16 vCPUs (Intel Xeon).", "r²SCAN relaxation (16 atoms, 63 k-points, 5 steps): 5 s on 16 vCPUs (AMD EPYC).", "PBE0 relaxation (16 atoms, 3×3×3 k-mesh, 5 steps): 55 s on 16 vCPUs (Intel Xeon).", "r²SCAN single point with band energies (16 atoms, 63 k-points, bands at 115 k-points): 6 s on 16 vCPUs (AMD EPYC).", "r²SCAN single point with band energies, 2 runs (16 atoms, 63 k-points): 10 s (bands at 15 k-points) and 19 s (bands at 42 k-points) on 4 vCPUs (AMD EPYC).", "PBE0 single point with band energies (16 atoms, 45 k-points, bands at 2 k-points): 17 s on 16 vCPUs (Intel Xeon).", "Together these used 32 vCPU-minutes."]}}